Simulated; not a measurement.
{"formula": "HgCd2O3", "space_group": "R-3m", "property": "spin–orbit splittings at the band edges", "method": {"name": "r²SCAN with spin–orbit coupling", "program": "dft", "known_error": "In our tests on 11 semiconductors with no atom heavier than tellurium, r²SCAN's split-off energies were typically 5% under the measured ones (in Carrier and Wei, arXiv:cond-mat/0403409), while its gaps are usually too narrow, and its spin splittings have had only one test against measurement (Sakano et al., arXiv:1205.3005)."}, "notes": ["The bands, and so the gap, were made self-consistent with spin–orbit coupling, with no atom moved.", "The crystal has an inversion, which with time reversal keeps every level twofold, so no band's spins are split.", "Coordinates of k are in the reciprocal axes of the conventional cell.", "The remaining notes are on the crystal's structure and ground state.", "The gap of an oxide of Zn, Cd, In or tetravalent Sn in r²SCAN is often half the real one."], "values": {"r²SCAN_gap_without_the_coupling_eV": 0.43, "r²SCAN_gap_with_the_coupling_eV": 0.46, "valence_top_at": "zone-boundary point k = (0.5, 0, 0.5)", "conduction_bottom_at": "Γ", "valence_spin_splitting_meV": 0, "valence_spin_splitting_coefficient_α_eV_Å": 0, "conduction_spin_splitting_meV": 0, "conduction_spin_splitting_coefficient_α_eV_Å": 0}, "structure": {"cell": {"a": 3.42, "c": 26.828}, "sites": [["Hg", "3a", 0, 0, 0], ["Cd", "6c", 0, 0, 0.216], ["O", "3b", 0, 0, 0.5], ["O", "6c", 0, 0, 0.0736]], "relaxed_in": "r²SCAN", "starting_structure": "a calculated one from the Alexandria database"}, "ground_state": {"method": "r²SCAN", "program": "dft", "energy_above_hull_meV_per_atom": 7, "magnetic_order": "none"}, "notes_on_the_results": {"notes": ["Without the coupling, neither edge is a threefold level that lies clear of the other bands, so no split-off energy is given."]}, "run_times": {"this_property": ["r²SCAN+SOC single point with band energies (6 atoms, 169 k-points, with a search for the band edges): 20 s on 16 vCPUs (AMD EPYC)."]}}